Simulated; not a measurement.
{"formula": "Sc2Te3", "space_group": "Immm", "property": "lattice thermal conductivity", "of": {"temperature_K": 300}, "method": {"name": "the phonons' Boltzmann equation with three-phonon, four-phonon and isotope scattering, and wave-like tunnelling between branches, on forces from r²SCAN+rVV10", "program": "The DFT code, phono3py 4.13 and FourPhonon 1.3, with our own scripts for the force constants", "known_error": "In our test of r²SCAN near 300 K on 44 crystals that are bonded in three dimensions, it lay typically 13% above single crystals' measured values and 50% above polycrystals', and one in ten was off by a factor of 2."}, "notes": ["The conductivity is a mean over directions, for the perfect lattice as it is at 0 K, whether or not that survives to this temperature.", "The force constants were fitted to the forces in 138 randomly displaced supercells, without the long-range forces of Born charges, for which the crystal's gap in r²SCAN+rVV10 is too narrow.", "The strongest bonds set the cubic forces' share, which says little of a loosely held atom.", "The carriers' medians are weighted by the heat that each mode carries, and that of the free path needn't be the product of the other two. These medians follow whichever modes still carry the heat, so more scattering can raise them.", "The carriers' speed along a direction is only its part that way, and the figures that name no direction are of the mean.", "Branches are counted from the lowest at each wavevector.", "The phonons' mesh has 2,470 wavevectors, and a listed mode's share of the heat is that of all its equivalent wavevectors together. The modes nearest Γ also stand for the longer waves that the mesh misses, so their shares, and those of the lowest frequencies, depend on the mesh.", "Tunnelling between branches is in the conductivity, and is left out of the shares of the heat and of the medians.", "The grains' walls are taken to scatter every phonon. The values by axis within one grain include tunnelling.", "An element's sites are numbered in the order in which the structure lists them.", "Wavevectors q are in the reciprocal axes of the conventional cell.", "The values leave out spin–orbit coupling.", "The remaining notes are on the crystal's structure and ground state.", "With spin–orbit coupling a gap in r²SCAN+rVV10 is usually too narrow, so it needn't be nearer the real one than the gap without."], "caution": "The crystal's structure or ground state is in some doubt; see the notes after the results.", "values": {"conductivity_W_per_m_K": 5.3, "conductivity_by_axis_W_per_m_K": {"a": 6.6, "b": 6.3, "c": 3.0}, "isotopically_pure_conductivity_W_per_m_K": 5.4, "conductivity_in_100_nm_grains_W_per_m_K": 3.3, "conductivity_by_axis_within_one_100_nm_grain_W_per_m_K": {"a": 3.9, "b": 4.5, "c": 1.6}, "frequency_below_which_heat_is_carried_in_100_nm_grains_cm-1": {"50%": 66, "90%": 132}, "percent_of_heat_by_the_lowest_three_branches_in_100_nm_grains": 53, "lattice_thermal_diffusivity_mm2_per_s": 4.0, "isochoric_heat_capacity_MJ_per_m3_K": 1.33, "heat_carriers": {"median_free_path_nm": 28, "median_speed_km_per_s": 2.0, "median_lifetime_ps": 17, "percent_of_heat_capacity_that_carries_half_the_heat": 2.7}, "heat_carriers_along_the_best_direction": {"median_speed_km_per_s": 1.7, "median_lifetime_ps": 21, "percent_of_heat_capacity_that_carries_half_the_heat": 1.0}, "heat_carriers_along_the_worst_direction": {"median_speed_km_per_s": 1.5, "median_lifetime_ps": 38, "percent_of_heat_capacity_that_carries_half_the_heat": 0.33}, "frequency_below_which_heat_is_carried_cm-1": {"50%": 46, "90%": 114}, "percent_of_heat_by_frequency_cm-1": {"0 to 20": 21, "20 to 40": 25, "40 to 60": 15, "60 to 80": 15, "80 to 100": 10, "100 to 120": 6, "120 to 140": 4, "140 to 160": 0, "160 to 180": 0, "over 180": 5}, "percent_of_heat_by_branch": {"1": 22, "2": 24, "3": 22, "4": 6, "5": 4, "6": 6, "7 to 15": 16}, "modes_that_carry_the_most_heat": [{"branch": 1, "at": "q = (1/19, 0, 0)", "equivalent_wavevectors": 2, "frequency_cm-1": 9, "speed_km_per_s": 2.1, "lifetime_ps": 900, "percent_of_heat": 2.8}, {"branch": 3, "at": "q = (1/19, 0, 0)", "equivalent_wavevectors": 2, "frequency_cm-1": 18, "speed_km_per_s": 4.1, "lifetime_ps": 210, "percent_of_heat": 2.5}, {"branch": 2, "at": "q = (0, 1/13, 0)", "equivalent_wavevectors": 2, "frequency_cm-1": 9, "speed_km_per_s": 2.0, "lifetime_ps": 810, "percent_of_heat": 2.5}, {"branch": 1, "at": "q = (1/19, 1/13, 1/5)", "equivalent_wavevectors": 8, "frequency_cm-1": 15, "speed_km_per_s": 1.9, "lifetime_ps": 200, "percent_of_heat": 1.8}, {"branch": 1, "at": "q = (1/19, 0, 1/5)", "equivalent_wavevectors": 4, "frequency_cm-1": 12, "speed_km_per_s": 1.8, "lifetime_ps": 340, "percent_of_heat": 1.6}, {"branch": 2, "at": "q = (1/19, 0, 1/5)", "equivalent_wavevectors": 4, "frequency_cm-1": 14, "speed_km_per_s": 2.0, "lifetime_ps": 280, "percent_of_heat": 1.5}, {"branch": 1, "at": "q = (0, 0, 1/5)", "equivalent_wavevectors": 2, "frequency_cm-1": 11, "speed_km_per_s": 2.0, "lifetime_ps": 380, "percent_of_heat": 1.4}, {"branch": 3, "at": "q = (0, 0, 1/5)", "equivalent_wavevectors": 2, "frequency_cm-1": 15, "speed_km_per_s": 2.8, "lifetime_ps": 180, "percent_of_heat": 1.4}], "heat_capacity_weighted_anharmonic_linewidth_percent_of_frequency": 2.0, "cubic_forces_at_classical_thermal_displacements_percent_of_harmonic": 19, "four_phonon_percent_of_heat_carrying_phonons_scattering": 9, "tunnelling_percent_of_conductivity": 2}, "structure": {"cell": {"a": 4.085, "b": 5.829, "c": 12.594}, "sites": [["Sc", "4i", 0, 0, 0.1639], ["Te", "2b", 0, 0.5, 0.5], ["Te", "4j", 0.5, 0, 0.3276]], "relaxed_in": "r²SCAN+rVV10", "starting_structure": "a calculated one from the Alexandria database"}, "ground_state": {"method": "r²SCAN+rVV10", "program": "dft", "energy_above_hull_meV_per_atom": 36, "magnetic_order": "none"}, "notes_on_the_results": {"notes": ["The conductivity would be 11% higher without four-phonon scattering, and unchanged in the relaxation-time approximation.", "Our own correction for the longest sound waves, which phono3py's mesh samples poorly, gives 9% of the conductivity.", "By the fitted force constants, the lowest optical mode at Γ is 56 cm⁻¹, moving the atoms mostly along b, with 90% of its kinetic energy on Te (73% on Te1 and 18% on Te2); and the lowest mode of the waves that double the cell, at q = (0, 1/2, 1/2), is 29 cm⁻¹, with 91% of its kinetic energy on Te (58% on Te1 and 34% on Te2). Under 40 cm⁻¹ the fit can be off by tens of cm⁻¹, and can hide a weak instability. A mode can be low because its atoms are heavy, so these shares needn't show which atom is held most loosely.", "A separate calculation of its harmonic spectrum, by frozen waves, found no imaginary mode at its own wavevectors.", "The remaining notes are on the crystal's structure and ground state.", "The crystal lies 36 meV per atom above another structure of this formula, a measured one (COD 9008008) in space group Fddd.", "In r²SCAN+rVV10, a gap as narrow as this crystal's is often half the real one, or less."]}, "run_times": {"this_property": ["Drawing of randomly displaced supercells: 1 s on 4 vCPUs (AMD EPYC).", "r²SCAN+rVV10 single point, 142 runs: from 9 s (25 atoms, 24 k-points) to 56 s (30 atoms, 80 k-points) on 16 vCPUs (AMD EPYC), summing to 41 min.", "phono3py and FourPhonon, phonon Boltzmann transport with three-phonon scattering and randomly sampled four-phonon processes, after a fit of force constants to given forces (5 atoms, 2,470 three-phonon q-points): 6.1 min on 16 vCPUs (AMD EPYC).", "Together these used 13 vCPU-hours."]}}